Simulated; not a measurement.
{"formula": "Mg5CrRh6", "space_group": "Immm", "property": "plasma frequency and Fermi velocity", "method": {"name": "r²SCAN", "program": "The DFT code and BoltzTraP2 26.3.1", "known_error": "In our tests on 28 metals, its plasma frequencies missed the measured ones by 13% in the median and were mostly too high, most of all in the magnets Fe and FeSn, at 1.7 and 2.6 times the measured."}, "notes": ["The sums over the Fermi surface are at 300 K, without spin–orbit coupling. The plasma frequency is Drude's, unscreened. All electrons are taken to have one mean free path λ, which isn't calculated. Correlations that make electrons heavier are left out.", "These are the figures of the magnetic order that is given, and can change much with that order.", "The remaining notes are on the crystal's structure and ground state.", "r²SCAN puts the magnetic metals Cr, Fe and Co too low in energy beside many of their compounds, so one that has been made can seem unstable, most of all where that element is among its competing phases.", "r²SCAN can give a metal moments that are too large, or that the real one lacks, and can choose the wrong order."], "caution": "Some of these results are doubtful; see the notes after them.", "values": {"plasma_frequency_eV": 4.14, "rms_fermi_velocity_1e5_m_per_s": 4.49, "resistivity_times_mean_free_path_1e-16_ohm_m2": 14.0, "lowest_plasma_frequency_eV": 3.43, "highest_plasma_frequency_eV": 4.95, "resistivity_times_mean_free_path_along_best_axis_1e-16_ohm_m2": 10.9, "resistivity_times_mean_free_path_along_worst_axis_1e-16_ohm_m2": 18.9}, "structure": {"cell": {"a": 4.335, "b": 6.16, "c": 13.016}, "sites": [["Mg", "2a", 0, 0, 0], ["Mg", "4i", 0, 0, 0.3317], ["Mg", "4j", 0.5, 0, 0.1664], ["Cr", "2d", 0.5, 0, 0.5], ["Rh", "4h", 0, 0.2411, 0.5], ["Rh", "8l", 0, 0.2548, 0.1627]], "relaxed_in": "r²SCAN", "starting_structure": "a guess, made by putting other elements into another crystal's structure, and relaxing or resizing it with learned potentials"}, "ground_state": {"method": "r²SCAN", "program": "dft", "energy_above_hull_meV_per_atom": 5, "magnetic_order": "antiferromagnetic"}, "notes_on_the_results": {"notes": ["The plasma frequency is 4.95 eV along b, 3.88 along a and 3.43 along c, with a root mean square of 4.14. On their own k-mesh, these sums have 0.47 states per eV and atom at the Fermi level.", "The resistivity times λ is 10.9 × 10⁻¹⁶ Ω m² along b, 14.4 along a and 18.9 along c, with a harmonic mean of 14.0.", "A check of the slopes at some points suggests that the interpolation makes the plasma frequency about 3% too low."]}, "run_times": {"this_property": ["r²SCAN single point with band energies, 66 runs (24 atoms, 288 k-points, spin-polarised): from 72 s (bands at 160 k-points) to 2.9 min (bands at 292 k-points) on 16 vCPUs (AMD EPYC), summing to 2.0 h.", "BoltzTraP2, band interpolation and Boltzmann transport, 4 runs (24 atoms, 24 bands): from 3 s (72 irreducible k-points) to 11 s (1,171 irreducible k-points) on 4 vCPUs (AMD EPYC), summing to 25 s.", "BoltzTraP2, band interpolation and Boltzmann transport, 2 runs (24 atoms, 24 bands): 42 s (3,775 irreducible k-points) and 5.8 min (10,226 irreducible k-points) on 32 vCPUs.", "Together these used 36 vCPU-hours."]}}